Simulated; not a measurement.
{"material": "amorphous Si₅₂Sr₃₅Al₁₃ oxide", "nominal_atomic_percent": {"Al": 5.03, "O": 61.32, "Si": 20.12, "Sr": 13.54}, "how_its_cells_were_made": "The learned potential PET-MAD-S 1.6 cooled 6 melts of about 100 atoms (starting temperature 3900 to 4400 K) at 87 to 96 K/ps, with its pressure corrected to DFT's, to 45% of their starting temperature, and then to 300 K in a few ps. VASP, in r²SCAN+rVV10 without spin, then relaxed each glass's atoms and volume at 0 K. Springs kept the hot anions from pairing. So fast a quench leaves more disorder than a real glass has, and the composition may really crystallise or unmix.", "cell": "Number 3 of 6. One cell's values scatter about the glass's.", "atoms_in_the_cell": {"Al": 6, "O": 62, "Si": 20, "Sr": 13}, "structure": {"method": "A learned potential's quench, last relaxed in r²SCAN+rVV10 by our DFT code.", "cubic_cell_side_angstrom": 11.481, "positions_angstrom": {"Al": [[2.78, 9.58, 10.14], [9.56, 1.77, 10.98], [6.9, 3.92, 6.91], [5.71, 0.48, 6.69], [10.59, 5.28, 2.94], [10.42, 7.63, 11.1]], "O": [[0.09, 4.45, 7.32], [4.57, 6.89, 8.64], [5.05, 4.56, 3.02], [7.16, 6.32, 9.42], [3.1, 4.02, 10.54], [7.43, 5.33, 3.95], [4.17, 1.22, 7.56], [5.91, 3.82, 5.49], [0.76, 3.92, 0.1], [10.86, 5.92, 10.74], [4.75, 10.42, 3.29], [8.71, 7.5, 11.39], [3.14, 5.99, 4.15], [0.81, 5.08, 3.17], [9.89, 4.81, 4.47], [2.46, 7.96, 9.5], [6.43, 6.42, 0.44], [11.02, 9.57, 3.16], [8.03, 2.87, 7.74], [10.93, 0.94, 0.01], [0.94, 6.37, 5.54], [6.85, 2.79, 3.28], [6.57, 7.07, 6.97], [2.06, 0.71, 3.74], [8.67, 7.2, 5.35], [4.74, 10.49, 6.71], [7.25, 9.41, 3.68], [7.58, 9.42, 6.35], [7.01, 0.49, 7.79], [10.05, 4.56, 1.48], [10.84, 9.5, 7.12], [3.01, 8.23, 6.8], [11.36, 6.97, 7.85], [5.42, 1.91, 0.64], [11.37, 0.34, 5.26], [5.32, 7.17, 3.33], [6.71, 2.13, 9.88], [2.23, 11.29, 6.23], [10.16, 7.0, 2.88], [8.16, 1.65, 0.53], [6.44, 11.31, 10.88], [2.52, 1.93, 0.72], [2.25, 5.9, 7.83], [1.47, 2.35, 5.88], [1.67, 2.05, 9.68], [9.14, 1.12, 9.36], [5.79, 4.68, 8.01], [3.59, 5.99, 1.49], [8.28, 4.93, 6.48], [1.23, 7.66, 3.33], [6.61, 8.67, 10.35], [2.84, 10.67, 8.71], [9.81, 3.52, 10.55], [10.69, 8.67, 9.7], [0.04, 8.03, 0.93], [4.34, 9.85, 10.91], [1.67, 10.42, 11.1], [6.0, 1.05, 5.08], [8.64, 1.31, 4.65], [6.33, 9.56, 1.3], [8.97, 7.69, 7.93], [6.9, 0.34, 2.73]], "Si": [[6.74, 1.38, 11.38], [5.91, 9.82, 11.24], [1.56, 6.19, 4.03], [1.41, 0.9, 5.19], [6.29, 4.14, 3.97], [7.95, 7.94, 6.68], [7.74, 1.58, 8.69], [3.08, 7.34, 8.11], [4.27, 6.06, 2.93], [7.22, 7.22, 10.81], [1.97, 2.92, 11.04], [3.43, 11.22, 7.32], [10.7, 4.45, 0.03], [6.26, 10.29, 2.79], [7.2, 1.35, 3.99], [11.3, 8.13, 2.54], [8.62, 5.6, 5.06], [10.48, 8.33, 8.14], [0.77, 5.86, 7.09], [5.99, 6.25, 8.27]], "Sr": [[9.49, 5.06, 8.66], [3.9, 0.87, 10.36], [1.1, 9.25, 5.46], [7.56, 7.41, 2.4], [0.83, 0.01, 1.61], [10.43, 2.63, 5.78], [9.3, 10.44, 4.9], [1.99, 6.21, 11.31], [5.2, 8.7, 5.2], [4.16, 1.32, 2.8], [2.61, 3.3, 7.79], [5.15, 4.38, 0.32], [0.17, 11.38, 9.49]]}}, "density": {"method": "The volume that VASP's r²SCAN+rVV10 gave after the learned potential's quench.", "known_error": "It was 4% from the measured density (root mean square) in 45 oxide glasses and dense films.", "g_per_cm3": 3.13}, "thermal_conductivity": {"method": "Calculated by the harmonic theory of Allen and Feldman, in r²SCAN+rVV10 without spin, by our plane-wave PAW DFT code. That relaxed the cell's atoms again at its volume, to 0.003 eV/Å, and found its force constants by perturbation theory, at 500 eV and Γ. They were interpolated to 4×4×4 wavevectors, with the long-ranged forces of the Born charges. A mode's diffusivity sums its couplings to the others by the heat flux, and we gave that sum's delta function a Gaussian's standard deviation of 1.3 meV, which is four spacings of the lower half of the modes. The modes have Bose–Einstein statistics, and the structure is frozen at every temperature. Anharmonicity, the long free paths of sound waves, any electrons' heat and a film's interfaces are left out.", "known_error": "It usually reads low, and it failed its check on films. For about 55 bulk oxide glasses at room temperature, it gave a median 0.8 of the measured value, and 0.65 to 1.1 for eight in ten. About a quarter of those were measured as diffusivities, which we multiplied by our own heat capacities. For 19 oxide and nitride films the median was 0.8 too, but that range was 0.5 to 1.6, and it predicted the changes between one laboratory's films no better than assuming none. In–Zn and In–Ga–Zn oxides read 0.45 to 0.75, and no oxide of Hf or Zr could be checked. Other temperatures are nearly unchecked, and the cold values can be much lower still, as Si₃N₄'s was at 100 K.", "at_300_k_w_per_m_k": 0.664, "along_x_y_and_z_at_300_k_w_per_m_k": [0.727, 0.586, 0.681], "by_temperature_w_per_m_k": {"100 K": 0.38, "150 K": 0.493, "200 K": 0.569, "250 K": 0.624, "300 K": 0.664, "400 K": 0.721, "500 K": 0.756, "600 K": 0.779}}, "dielectric_response": {"method": "Perturbation theory in r²SCAN+rVV10 by our DFT code, on a shifted 2×2×2 mesh, with the ions' part from the harmonic modes at Γ. One soft mode can dominate that part in a cell.", "known_error": "These weren't themselves checked against measurements. In 356 oxide cells both constants were a median 2% above those of a method in VASP, whose static constant erred by about 25% against measured oxides. That one was 1.6 to 1.8 times too high for five of nine films with much La or Zr, and only 0.4 to 0.6 of the four highest measured constants, those of Nb₂O₅, SrTa₂O₆, LaLuO₃ and a bismuth borate.", "electronic_dielectric_constant": 2.5, "static_dielectric_constant": 7.36, "mean_born_charges_e": {"Al": 2.58, "O": -1.73, "Si": 3.03, "Sr": 2.39}}, "run_times": ["r²SCAN+rVV10 relaxation, perturbation theory with a field and Allen–Feldman sums in our DFT code (101 atoms): 507 s on 16 vCPUs (AMD EPYC)."]}